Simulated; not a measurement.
{"formula": "Hf2ZrPd4Sb4", "space_group": "I-42m", "property": "elastic stiffness", "method": {"name": "r²SCAN, from the stresses under strains of about 1% with the atoms relaxed, at 0 K", "program": "dft", "known_error": "In our tests of r²SCAN on semiconductors and insulators without moments, the bulk modulus was typically 6% from the measured one (167 crystals), and the shear modulus 4%, mostly too high (57)."}, "notes": ["The constants are the independent ones, in Voigt's notation, with x along a and y in the plane of a and b.", "The first three moduli are a polycrystal's, as Hill's means of Reuss's and Voigt's bounds, and they give the sound speeds and the Debye temperature. The hydrostatic bulk modulus is a single crystal's, in the limit of zero pressure. The minimum conductivity is Cahill's estimate of what vibrations alone would carry in the same solid fully disordered, at high temperature, and isn't the crystal's.", "An elastically stable crystal can still have unstable vibrations.", "The values leave out spin–orbit coupling."], "caution": "The crystal's structure or ground state is in some doubt; see the notes after the results.", "structure": {"cell": {"a": 6.336, "c": 12.452}, "sites": [["Hf", "4d", 0, 0.5, 0.25], ["Zr", "2a", 0, 0, 0], ["Pd", "8i", 0.2407, 0.2407, 0.13], ["Sb", "4c", 0, 0.5, 0], ["Sb", "4e", 0, 0, 0.2606]], "relaxed_in": "r²SCAN", "starting_structure": "a calculated one from the Open Quantum Materials Database"}, "values": {"bulk_modulus_GPa": 114, "shear_modulus_GPa": 46.4, "young_modulus_GPa": 123, "poisson_ratio": 0.32, "elastically_stable": true, "elastic_constants_GPa": {"C11": 162, "C12": 91.4, "C13": 88.9, "C33": 162, "C44": 53.1, "C66": 58.5}, "density_g_per_cm3": 9.04, "hydrostatic_bulk_modulus_GPa": 114, "bulk_modulus_bounds_GPa": [114, 114], "shear_modulus_bounds_GPa": [45.4, 47.4], "universal_anisotropy_index": 0.21, "bulk_over_shear_modulus": 2.45, "young_moduli_along_x_y_z_GPa": [97.1, 97.1, 99.7], "linear_compressibilities_along_x_y_z_per_TPa": [2.9, 2.9, 2.99], "longitudinal_sound_speed_km_per_s": 4.41, "transverse_sound_speed_km_per_s": 2.27, "mean_sound_speed_km_per_s": 2.54, "debye_temperature_K": 267, "minimum_lattice_thermal_conductivity_W_per_m_K": 0.62}, "ground_state": {"method": "r²SCAN", "program": "dft", "energy_above_hull_meV_per_atom": 0, "magnetic_order": "none"}, "notes_on_the_results": {"notes": ["The remaining notes are on the crystal's structure and ground state.", "Without spin–orbit coupling, a narrow gap in r²SCAN of a compound of Sb, Te, Hg or Tl can be too wide as well as too narrow."]}, "run_times": {"this_property": ["r²SCAN relaxation in a fixed cell for the elastic constants, 5 runs (11 atoms, 200 k-points): from 25 s (3 steps) to 48 s (4 steps) on 16 vCPUs (AMD EPYC), summing to 3.5 min."]}}